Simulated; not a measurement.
{"formula": "C15H12Br2N2", "space_group": "P-1", "property": "electric field gradients and quadrupole couplings", "method": {"name": "r²SCAN+rVV10", "program": "dft", "known_error": "In our tests on 74 crystals, 83 quadrupole couplings of various elements lay typically 10% from the measured ones, and within 25% four times in five, though small ones can be far off."}, "notes": ["The gradients are for atoms at rest. Vzz is the tensor's principal value of largest size. A coupling is the size of eQVzz/h, for the isotope's tabulated quadrupole moment Q (Stone, IAEA, INDC(NDS)-0833, 2021). A site's number counts its element's sites in the structure's order.", "Our tests had no ²H, and no ¹⁴N in a molecule. Where water or a CH₃, NH₃ or NH₄ group turns, a measured coupling is an average, and can be far smaller.", "The remaining notes are on the crystal's structure and ground state.", "In a crystal of molecules, the gap in r²SCAN+rVV10 was typically 35 to 45% narrower than by G₀W₀ in our tests."], "caution": "Some of these results are doubtful; see the notes after them.", "structure": {"cell": {"a": 6.27, "b": 10.218, "c": 10.762, "alpha": 83.15, "beta": 77, "gamma": 81.69}, "sites": [["C", "2i", 0.0161, 0.2392, 0.365], ["C", "2i", 0.0714, 0.466, 0.3233], ["C", "2i", 0.1668, 0.2332, 0.4576], ["C", "2i", 0.185, 0.1226, 0.5454], ["C", "2i", 0.2329, 0.2257, 0.0811], ["C", "2i", 0.2435, 0.3162, 0.1664], ["C", "2i", 0.2995, 0.334, 0.4514], ["C", "2i", 0.3386, 0.1101, 0.6216], ["C", "2i", 0.3763, 0.6674, 0.9376], ["C", "2i", 0.3908, 0.7588, 0.0197], ["C", "2i", 0.415, 0.1871, 0.9878], ["C", "2i", 0.4405, 0.3699, 0.1576], ["C", "2i", 0.4529, 0.3195, 0.5297], ["C", "2i", 0.4596, 0.4599, 0.2555], ["C", "2i", 0.4752, 0.2075, 0.6144], ["H", "2i", 0.045, 0.146, 0.3203], ["H", "2i", 0.0681, 0.5213, 0.5958], ["H", "2i", 0.0667, 0.5535, 0.2548], ["H", "2i", 0.0831, 0.0441, 0.5515], ["H", "2i", 0.0804, 0.1837, 0.0896], ["H", "2i", 0.1571, 0.749, 0.5852], ["H", "2i", 0.222, 0.6286, 0.943], ["H", "2i", 0.3829, 0.5685, 0.7151], ["H", "2i", 0.4065, 0.1151, 0.9235], ["H", "2i", 0.4041, 0.803, 0.326], ["H", "2i", 0.4439, 0.6028, 0.4742], ["H", "2i", 0.4573, 0.5633, 0.2143], ["N", "2i", 0.0535, 0.3484, 0.2635], ["N", "2i", 0.2773, 0.4526, 0.3684], ["Br", "2i", 0.1349, 0.8194, 0.1417], ["Br", "2i", 0.3663, 0.9548, 0.736]], "relaxed_in": "r²SCAN+rVV10", "starting_structure": "a measured one from the Crystallography Open Database"}, "values": {"sites": {"C1": {"Vzz_1e21_V_per_m2": 2.42, "asymmetry": 0.52}, "C2": {"Vzz_1e21_V_per_m2": -2.66, "asymmetry": 0.83}, "C3": {"Vzz_1e21_V_per_m2": 2.44, "asymmetry": 0.19}, "C4": {"Vzz_1e21_V_per_m2": 2.12, "asymmetry": 0.16}, "C5": {"Vzz_1e21_V_per_m2": 2.63, "asymmetry": 0.12}, "C6": {"Vzz_1e21_V_per_m2": -2.4, "asymmetry": 0.46}, "C7": {"Vzz_1e21_V_per_m2": -2.35, "asymmetry": 0.44}, "C8": {"Vzz_1e21_V_per_m2": -3.33, "asymmetry": 0.73}, "C9": {"Vzz_1e21_V_per_m2": 2.26, "asymmetry": 0.14}, "C10": {"Vzz_1e21_V_per_m2": -3.34, "asymmetry": 0.85}, "C11": {"Vzz_1e21_V_per_m2": 2.6, "asymmetry": 0.27}, "C12": {"Vzz_1e21_V_per_m2": 2.35, "asymmetry": 0.22}, "C13": {"Vzz_1e21_V_per_m2": 2.62, "asymmetry": 0.07}, "C14": {"Vzz_1e21_V_per_m2": 2.45, "asymmetry": 0.53}, "C15": {"Vzz_1e21_V_per_m2": 2.51, "asymmetry": 0.22}, "H1": {"Vzz_1e21_V_per_m2": 2.71, "asymmetry": 0.08, "isotope": "2H", "quadrupole_coupling_size_MHz": 0.187, "highest_NQR_line_MHz": 0.144}, "H2": {"Vzz_1e21_V_per_m2": 2.65, "asymmetry": 0.05, "isotope": "2H", "quadrupole_coupling_size_MHz": 0.183, "highest_NQR_line_MHz": 0.139}, "H3": {"Vzz_1e21_V_per_m2": 2.66, "asymmetry": 0.04, "isotope": "2H", "quadrupole_coupling_size_MHz": 0.184, "highest_NQR_line_MHz": 0.139}, "H4": {"Vzz_1e21_V_per_m2": 2.93, "asymmetry": 0.08, "isotope": "2H", "quadrupole_coupling_size_MHz": 0.203, "highest_NQR_line_MHz": 0.156}, "H5": {"Vzz_1e21_V_per_m2": 2.85, "asymmetry": 0.06, "isotope": "2H", "quadrupole_coupling_size_MHz": 0.197, "highest_NQR_line_MHz": 0.15}, "H6": {"Vzz_1e21_V_per_m2": 2.66, "asymmetry": 0.06, "isotope": "2H", "quadrupole_coupling_size_MHz": 0.184, "highest_NQR_line_MHz": 0.141}, "H7": {"Vzz_1e21_V_per_m2": 2.84, "asymmetry": 0.08, "isotope": "2H", "quadrupole_coupling_size_MHz": 0.196, "highest_NQR_line_MHz": 0.151}, "H8": {"Vzz_1e21_V_per_m2": 2.67, "asymmetry": 0.06, "isotope": "2H", "quadrupole_coupling_size_MHz": 0.184, "highest_NQR_line_MHz": 0.141}, "H9": {"Vzz_1e21_V_per_m2": 2.83, "asymmetry": 0.07, "isotope": "2H", "quadrupole_coupling_size_MHz": 0.196, "highest_NQR_line_MHz": 0.15}, "H10": {"Vzz_1e21_V_per_m2": 2.83, "asymmetry": 0.07, "isotope": "2H", "quadrupole_coupling_size_MHz": 0.196, "highest_NQR_line_MHz": 0.15}, "H11": {"Vzz_1e21_V_per_m2": 2.76, "asymmetry": 0.06, "isotope": "2H", "quadrupole_coupling_size_MHz": 0.191, "highest_NQR_line_MHz": 0.146}, "H12": {"Vzz_1e21_V_per_m2": 2.66, "asymmetry": 0.05, "isotope": "2H", "quadrupole_coupling_size_MHz": 0.184, "highest_NQR_line_MHz": 0.14}, "N1": {"Vzz_1e21_V_per_m2": -10.6, "asymmetry": 0.11, "isotope": "14N", "quadrupole_coupling_size_MHz": 5.25, "highest_NQR_line_MHz": 4.08}, "N2": {"Vzz_1e21_V_per_m2": -10.5, "asymmetry": 0.12, "isotope": "14N", "quadrupole_coupling_size_MHz": 5.19, "highest_NQR_line_MHz": 4.04}, "Br1": {"Vzz_1e21_V_per_m2": 72.6, "asymmetry": 0.08, "Vzz_axis": "towards a neighbouring C", "isotope": "79Br", "quadrupole_coupling_size_MHz": 542, "highest_NQR_line_MHz": 271}, "Br2": {"Vzz_1e21_V_per_m2": 74.1, "asymmetry": 0.07, "Vzz_axis": "towards a neighbouring C", "isotope": "79Br", "quadrupole_coupling_size_MHz": 553, "highest_NQR_line_MHz": 277}}}, "ground_state": {"method": "r²SCAN+rVV10", "program": "dft", "energy_above_hull_meV_per_atom": 298, "magnetic_order": "none"}, "notes_on_the_results": {"notes": ["By Löwdin's projections, Br1's p orbital along the axis of Vzz holds 1.21 electrons, and the two across it 1.94 each on average; Br2's p orbital along the axis of Vzz holds 1.20 electrons, and the two across it 1.94 each on average. These counts move charge from anions to cations, so they compare only between sites with like neighbours, and to about 0.03 electron. In our tests such counts followed large changes of a gradient, but not always those of about 10%.", "Where the asymmetry is near 1, Vzz's sign and axis say little."]}, "run_times": {"this_property": ["r²SCAN+rVV10 single point with electric field gradients (62 atoms, 72 k-points): 30 s on 16 vCPUs (AMD EPYC).", "r²SCAN+rVV10 single point (62 atoms, 72 k-points): 52 s on 16 vCPUs (Intel Xeon).", "Together these used 22 vCPU-minutes."]}}